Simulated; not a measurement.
{"formula": "YMg5Rh6", "space_group": "Cmmm", "property": "relaxed structure and formation energy", "method": {"name": "r²SCAN", "program": "dft", "known_error": "On alloys and other crystals with few anions or none in our tests, it missed measured formation enthalpies by 0.05 eV per atom and volumes by 1.5% on average. Its competing phases and elements may have used any of our builds. Put on one zero, their energies agreed within 0.13 meV per atom in nine of ten, but about one magnetic run in fifty ended in another state."}, "notes": ["A learned potential took the relaxation's first steps, and DFT finished it. No distortion of lower symmetry was looked for, except any that an order of spins or orbitals brings, so the crystal may be unstable against one.", "The hull is built from a list of measured and predicted phases of these elements, in the same method. Most of those were relaxed by a learned potential and then loosely by DFT, which in a few left the potential's cell as it was.", "In our tests the cohesive energies of 22 transition metals missed by 0.4 eV per atom on average, and a compound carries its elements' errors in proportion.", "The states at the Fermi level are averaged over about 0.1 eV.", "A label such as Mg1 counts that element's sites, in the structure's order.", "The formation energy is relative to hcp Y (ferromagnetic in r²SCAN, unlike the real metal; the moments lower that metal by about 40 meV per Y atom), hcp Mg and fcc Rh.", "Our list of phases has no other structure of this formula, so none was compared."], "structure": {"cell": {"a": 4.447, "b": 13.326, "c": 6.322}, "sites": [["Y", "2a", 0, 0, 0], ["Mg", "2d", 0, 0, 0.5], ["Mg", "4i", 0, 0.3294, 0], ["Mg", "4j", 0, 0.3334, 0.5], ["Rh", "4l", 0, 0.5, 0.2623], ["Rh", "8n", 0, 0.1698, 0.2569]], "relaxed_in": "r²SCAN", "before_relaxation": {"source": "a calculated one from the Alexandria database", "space_group": "Cmmm", "cell": {"a": 4.479, "b": 13.405, "c": 6.406}, "sites": [["Y", "2a", 0, 0, 0], ["Mg", "2d", 0, 0, 0.5], ["Mg", "4i", 0, 0.3302, 0], ["Mg", "4j", 0, 0.3335, 0.5], ["Rh", "4l", 0, 0.5, 0.2622], ["Rh", "8n", 0, 0.1703, 0.2568]]}}, "values": {"formation_energy_eV_per_atom": -0.549, "energy_above_hull_meV_per_atom": 1, "cohesive_energy_eV_per_atom": 4.33, "band_gap_eV": 0.0, "states_at_fermi_level_per_eV_per_atom": 0.44, "unenhanced_sommerfeld_coefficient_mJ_per_K2_per_mol_of_atoms": 1.03, "density_g_per_cm3": 7.34, "volume_Å3_per_atom": 15.61, "magnetic_order": "none", "dimensions_of_bonding": 3, "is_polar": false, "nearest_neighbours_Å": {"Mg–Rh": 2.67, "Y–Rh": 2.77}, "neighbours": {"Y": "8 Rh (4 at 2.77 and 4 at 2.79 Å) and 6 Mg (2 at 3.16 and 4 at 3.18 Å)", "Mg1": "8 Rh (4 at 2.68 and 4 at 2.74 Å), 4 Mg at 3.14 Å and 2 Y at 3.16 Å", "Mg2": "8 Rh (2 at 2.68, 4 at 2.75 and 2 at 2.81 Å), 4 Mg (2 at 3.07 and 2 at 3.16 Å) and 2 Y at 3.18 Å", "Mg3": "8 Rh (2 at 2.67, 2 at 2.68 and 4 at 2.70 Å) and 6 Mg (4 at 3.14 and 2 at 3.16 Å)", "Rh1": "6 Mg (4 at 2.68 and 2 at 2.81 Å), 2 Y at 2.77 Å and 5 Rh (1 at 3.01 and 4 at 3.17 Å)", "Rh2": "7 Mg at 2.67 to 2.75 Å, 1 Y at 2.79 Å and 6 Rh at 3.07 to 3.25 Å"}, "lowest_mixture_of_other_formulas": [{"formula": "MgRh", "space_group": "Pm-3m", "share_of_atoms": 0.5, "formation_energy_eV_per_atom": -0.467, "structure_is_from": "the Materials Project"}, {"formula": "YMg2Rh3", "space_group": "P-3m1", "share_of_atoms": 0.5, "formation_energy_eV_per_atom": -0.634, "structure_is_from": "our own calculations"}], "energy_above_that_mixture_meV_per_atom": 1}, "notes_on_the_results": {"notes": ["The relaxed crystal is itself among the listed phases, one from Alexandria.", "No lower state came from starting with parallel spins."]}, "run_times": {"relaxation_and_ground_state": ["The learned potential PET-MAD, first guess at the structure, which DFT may not use (12 atoms): 13 s on 4 vCPUs (AMD EPYC).", "r²SCAN single point, 5 runs (12 atoms): from 10 s (162 k-points, light settings) to 23 s (480 k-points) on 4 vCPUs (AMD EPYC), summing to 79 s.", "r²SCAN relaxation (12 atoms, 192 k-points, 4 steps): 11 s on 16 vCPUs (AMD EPYC).", "r²SCAN single point with band energies (12 atoms, 270 k-points, bands at 214 k-points): 13 s on 16 vCPUs (AMD EPYC).", "Together these used 13 vCPU-minutes."]}}